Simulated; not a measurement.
{"formula": "C3H4ON2S", "space_group": "P-1", "property": "band gap", "method": {"name": "HSE06, without phonons or spin–orbit coupling, but for the values that name the coupling", "program": "dft", "known_error": ""}, "notes": ["Coordinates of k are in the reciprocal axes of the conventional cell."], "values": {"band_gap_eV": 3.8, "gap_type": "indirect", "valence_top_at": "zone-boundary point k = (0, 0.5, −0.5)", "conduction_bottom_at": "Γ", "least_direct_gap_eV": 3.89, "least_direct_gap_at": "Γ", "band_gap_with_spin_orbit_eV": 3.8}, "structure": {"cell": {"a": 3.851, "b": 6.462, "c": 9.109, "alpha": 103.03, "beta": 98.09, "gamma": 93.44}, "sites": [["C", "2i", 0.1046, 0.0287, 0.2926], ["C", "2i", 0.0817, 0.3319, 0.7913], ["C", "2i", 0.276, 0.2071, 0.8933], ["H", "2i", -0.0645, 0.4503, 0.8566], ["H", "2i", 0.2447, 0.8779, 0.8806], ["H", "2i", 0.303, 0.8128, 0.4133], ["H", "2i", 0.2621, 0.4167, 0.7372], ["O", "2i", 0.4936, 0.7264, -0.0039], ["N", "2i", 0.1489, 0.8352, 0.3178], ["N", "2i", 0.1428, -0.0008, 0.8376], ["S", "2i", 0.3042, 0.2637, 0.3921]], "relaxed_in": "r²SCAN+rVV10", "starting_structure": "a measured one from the Crystallography Open Database"}, "ground_state": {"method": "r²SCAN+rVV10", "program": "dft", "energy_above_hull_meV_per_atom": 120, "band_gap_eV": 2.94, "magnetic_order": "none"}, "notes_on_the_results": {"notes": ["Spin–orbit coupling doesn't change the gap in r²SCAN on this structure, and so is taken not to change HSE06's.", "The remaining notes are on the crystal's structure and ground state.", "Its volume ends 6% smaller than in the measured structure from which it began. The calculation leaves out thermal and zero-point expansion."]}, "run_times": {"this_property": ["HSE06 single point with band energies (22 atoms, 48 k-points, bands at 8 k-points): 17 s on 16 vCPUs (AMD EPYC).", "r²SCAN single point (22 atoms, 48 k-points): 9 s on 4 vCPUs (AMD EPYC).", "r²SCAN single point (22 atoms, 200 k-points): 9 s on 16 vCPUs (AMD EPYC).", "r²SCAN single point with band energies, 2 runs (22 atoms, 48 k-points): 7 s (bands at 14 k-points) and 8 s (bands at 163 k-points) on 16 vCPUs (AMD EPYC).", "r²SCAN+SOC single point with band energies (22 atoms, 48 k-points, with a search for the band edges over many further k-points): 10 s on 16 vCPUs (AMD EPYC).", "Together these used 14 vCPU-minutes.", "Of these, the runs added for a study of the band edges with spin–orbit coupling (methods run: r²SCAN, r²SCAN+SOC) used 9.7 vCPU-minutes.", "A calculation may also rest on runs that weren't added for it."]}}